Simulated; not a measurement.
{"formula": "BaZnF4", "space_group": "Cmc2_1", "property": "relaxed structure and ground state", "method": {"name": "PBE+D3", "program": "dft", "in_general": "The crystal is relaxed with density functional theory in a plane-wave PAW code, using PBE+D3, with spin. That is PBE, a GGA functional, with the D3(BJ) correction for dispersion forces. DFT starts from a learned potential's guess (PET-MAD or PET-OMat) where that lies near the starting structure, and from the starting structure too where the guess goes far. A few collinear magnetic orders are tried wherever a moment survives, and the relaxation keeps the starting symmetry unless such an order lowers it. All this is at 0 K, for perfectly ordered crystals, without zero-point energy, spin–orbit coupling or a Hubbard U."}, "structure": {"cell": {"a": 4.222, "b": 14.727, "c": 5.89}, "sites": [["Ba", "4a", 0, 0.1489, 0], ["Zn", "4a", 0, 0.4135, 0.0415], ["F", "4a", 0, 0.0779, 0.559], ["F", "4a", 0, 0.3006, 0.2397], ["F", "4a", 0, 0.3337, 0.7682], ["F", "4a", 0, 0.4689, 0.3746]], "relaxed_in": "PBE+D3", "starting_structure": "a measured one from the Crystallography Open Database", "before_relaxation": {"space_group": "Cmc2_1", "cell": {"a": 4.204, "b": 14.573, "c": 5.848}, "sites": [["Ba", "4a", 0, 0.1474, 0], ["Zn", "4a", 0, 0.413, 0.037], ["F", "4a", 0, 0.0807, 0.5455], ["F", "4a", 0, 0.3022, 0.2374], ["F", "4a", 0, 0.3336, 0.7662], ["F", "4a", 0, 0.4712, 0.3626]]}}, "values": {"volume_Å3_per_atom": 15.26, "density_g_per_cm3": 5.06, "formation_energy_eV_per_atom": -3.133, "band_gap_eV": 4.66, "least_direct_gap_eV": 4.74, "magnetic_order": "none"}, "measured": ["Measured at 290 K: a = 4.204 Å, b = 14.573 Å and c = 5.848 Å (Posse et al., Acta Crystallographica B, 2009; COD 2104455). The relaxed volume is 2.2% larger. In the measured cell, the relaxed fractional coordinates put every atom within 0.07 Å of its measured place."], "notes_on_the_results": {"notes": ["Relaxed BaZnF₄: space group Cmc2_1, 12 atoms in the primitive cell, 15.26 Å³ per atom, 5.06 g/cm³", "Neighbours: Ba has 11 F at 2.64 to 3.45 Å [2 more F at 4.04 Å]. Zn has 6 F at 1.99 to 2.13 Å [ZnF₆ octahedron, angles 78 to 97°]. F1 has 2 Zn at 2.12 Å (171° apart) and 3 Ba (1 at 2.80, 1 at 3.36 and 1 at 3.45 Å). F2 has 1 Zn at 2.03 Å and 3 Ba (1 at 2.64 and 2 at 2.71 Å). F3 has 1 Zn at 1.99 Å and 3 Ba (2 at 2.65 and 1 at 3.05 Å). F4 has 2 Zn at 1.99 and 2.13 Å (142° apart) and 2 Ba at 2.83 Å. The shortest Ba–Zn distance is 3.55 Å and Zn–Zn 3.89 Å.", "Formation energy: −3.133 eV per atom, from bcc Ba (space group Im-3m), hcp Zn (space group P6_3/mmc) and F₂ molecules.", "Magnetism: no moments survive from a start with parallel spins.", "Band gap (PBE+D3): 4.66 eV, indirect, from a point near k = (0.5, 0.08, 0.25) to Γ. The least direct gap is 4.74 eV, at Γ. Here k is in the reciprocal axes of the conventional cell."]}, "run_times": {"this_calculation": ["PBE+D3 single point, 2 runs (12 atoms): 6 s (200 k-points) and 9 s (48 k-points, spin-polarised) on 4 vCPUs (AMD EPYC).", "PBE+D3 relaxation (12 atoms, 48 k-points, 8 steps): 61 s on 4 vCPUs (Intel Xeon).", "PBE+D3 single point with band energies, 2 runs (12 atoms, 48 k-points): 5 s (bands at 19 k-points) and 13 s (bands at 83 k-points) on 4 vCPUs (AMD EPYC).", "s-dftd3, D3 dispersion energies at several volumes (12 atoms): 1 s on 4 vCPUs (Intel Xeon).", "Together these used 6.3 vCPU-minutes."]}}